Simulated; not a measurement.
{"formula": "La8Bi4AsTe3", "space_group": "R-3m", "property": "Bader charges", "method": {"name": "r²SCAN+rVV10, with Bader's analysis of the density", "program": "our DFT code", "known_error": "In our tests on over 100 crystals, our DFT code's and VASP's mean charges of an element differed by 0.01 e in the median, and by about 0.3 e at most, in perchlorates, where our DFT code's match a calculation with all the electrons."}, "notes": ["A Bader charge is not an oxidation state: in a salt it's usually smaller, and in an alloy it also counts how the atoms share the space.", "Our own script averages the atoms' charges, and gives any maximum of the density on a bond between two like atoms of a non-metal or metalloid to those atoms.", "Electrons between the atoms, as in an electride, count as an atom's unless the density has a maximum there.", "The values leave out spin–orbit coupling."], "values": {"mean_charges_e": {"La": 1.55, "Bi": -1.6, "As": -1.79, "Te": -1.4}, "mean_basin_volumes_Å3": {"La": 24.8, "Bi": 46.0, "As": 39.1, "Te": 43.4}}, "structure": {"cell": {"a": 9.22, "c": 22.471}, "sites": [["La", "6c", 0, 0, 0.2508], ["La", "18h", 0.1609, 0.8391, 0.5812], ["Bi", "3a", 0, 0, 0], ["Bi", "9e", 0.5, 0, 0], ["As", "3b", 0, 0, 0.5], ["Te", "9d", 0.5, 0, 0.5]], "relaxed_in": "r²SCAN+rVV10", "starting_structure": "a calculated one from the Alexandria database"}, "ground_state": {"method": "r²SCAN+rVV10", "program": "our DFT code", "energy_above_hull_meV_per_atom": 22, "magnetic_order": "none"}, "run_times": {"this_property": ["Our DFT code, r²SCAN+rVV10 single point with Bader charges (16 atoms, 432 k-points): 37 s on 16 vCPUs (AMD EPYC)."]}}